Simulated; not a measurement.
{"material": "amorphous SiO₂/largely crystalline HfO₂ with an oxide layer of 50% Ge and 50% Ra", "family": "dipole layers between amorphous silica and largely crystalline hafnia", "design": {"dopant": "Ra", "codopant": "Ge", "share": 50}, "added_cations_1e14_per_cm2": {"Ge": 3.63, "Ra": 3.63}, "method": "Learned potentials made this structure. NEP89 quenched the two films, and PET-MAD relaxed them, and then, with every mass set to 25 u, melted the middle of the stack at 5000 K, held it at 3200 K for 4.5 ps, cooled it to 1400 K in 9 ps and then to 100 K, and relaxed it. r²SCAN at 500 eV (PAW, Γ point, dipole correction) then relaxed it for up to 12 steps, towards 0.12 eV/Å. Atoms tagged 0 stayed where the potentials put them, and those tagged 2 moved as one body. The undoped stacks' and crystalline oxides' values were calculated beforehand in the DFT code, with the same PAW files. A threshold shift is the vacuum step of a blank, which is the same stack with a layer of HfO₂, less this stack's.", "check_against_measurements": "This method missed its check: for six elements, differences between mean shifts were 0.32 V off, where 0.25 was allowed and predicting no change gives 0.44. That supports a large change's direction, and not its size. The other quantities are unchecked. No measured shift was compared for Ge. No measured shift was compared for Ra.", "limits": "There is no silicon channel, gate metal or fixed charge, and the layer was put at the interface by hand. The potentials have no explicit long-range electrostatics. PET-MAD's energies favour large dipoles more than r²SCAN's do, so it probably exaggerates differences between layers. The slab's free faces can set its gap. The melt's height is fixed by an assumed volume for each oxide, which the added thickness mostly repeats.", "note": "This is one small glass. Its step scatters from glass to glass by 0.6 to 1.2 V, depending on the layer, so only the mean of many is a prediction. A state's shares are as the DFT code divides it among the atoms, and another division would give other shares.", "zero_of_the_shifts": "The blank only adds HfO₂ to HfO₂, which should shift nothing, yet its vacuum step lies 0.26 ± 0.05 V from that of the stack with no layer, for an unknown cause. So the zero of these shifts is unsure by about that much, and those from the blank were mostly more negative than the measured ones.", "threshold_shift_of_all_cells_V": {"mean": -0.895, "standard_error": 0.082, "cells": 118, "mean_from_the_stack_with_no_layer": -0.644}, "r2SCAN": {"vacuum_step_hafnia_less_silica_eV": 1.704, "slab_gap_eV": 0.294, "highest_filled_state_shares": {"Si": 0.0, "O": 0.94, "Hf": 0.06, "Ra": 0.0, "Ge": 0.0}, "lowest_empty_state_shares": {"Si": 0.04, "O": 0.58, "Hf": 0.0, "Ra": 0.0, "Ge": 0.38}, "threshold_shift_V": -3.097, "largest_force_left_eV_per_angstrom": 1.565, "dopants": {"Ge": {"effective_coordination_number": 3.65, "oxygen_bond_angstrom": 1.735, "share_of_its_oxygens_on_Si": 0.4, "share_of_its_oxygens_on_Hf": 0.53}, "Ra": {"effective_coordination_number": 7.62, "oxygen_bond_angstrom": 2.881, "share_of_its_oxygens_on_Si": 0.11, "share_of_its_oxygens_on_Hf": 0.96}}, "Si_O_Si_bridges": 44, "oxygens_on_one_Si": 8, "O_O_bonds": 0}, "structure_from_the_learned_potentials": {"cell_angstrom": [10.5, 10.5, 30.0], "elements": "Si O O O O O O O O O Si Si O Si O O O O O Si O O Si Si Si O O Si O O O O O Si Si Si Si O O O Si O Si O O Si O Si O O O O O O O Si Si O O Si O Si Si O O Si O O O O O Si Hf Hf O Hf Hf O O O Hf O Hf O O O O O O O O O O O Hf Hf O O O O O O O O O O O Hf O O O Hf O Hf Hf O Hf O O Hf O Hf Hf O O Hf O O Hf O O Hf Hf O Hf O O O Hf O Hf O O Hf O Ra O O O O Ge Ge O O O Ra Ge O Ra O Ra O Ge O", "tags": "01001000000011111010000110011010001111010101011010101011001001100001111011121212221222222221112211222112122112121211121212221112211121211112122111111111111111111111", "positions_angstrom": [[1.001, 0.464, 6.486], [0.845, 9.064, 10.141], [0.733, 9.462, 5.859], [10.414, 1.648, 6.144], [2.861, 8.503, 11.832], [9.079, 9.995, 8.823], [3.467, 5.588, 7.698], [7.79, 6.24, 5.498], [2.524, 7.428, 5.873], [0.857, 7.606, 7.811], [3.625, 1.691, 6.95], [9.263, 5.832, 6.08], [10.087, 8.978, 15.261], [4.164, 9.443, 11.898], [9.302, 5.203, 12.14], [6.72, 3.993, 11.99], [7.271, 6.603, 11.82], [1.061, 4.887, 8.047], [0.945, 10.007, 12.586], [0.24, 6.236, 8.441], [2.949, 3.075, 7.436], [9.174, 3.035, 8.177], [0.988, 7.881, 6.208], [7.811, 5.12, 11.474], [2.9, 4.584, 11.445], [4.939, 6.402, 5.55], [7.831, 2.153, 6.12], [10.172, 0.497, 12.317], [10.498, 6.293, 10.007], [4.55, 7.909, 7.63], [5.22, 2.04, 10.42], [6.599, 3.22, 8.177], [0.977, 0.293, 8.092], [2.572, 4.368, 8.31], [8.845, 9.884, 14.693], [0.071, 10.303, 9.406], [0.156, 5.937, 11.578], [7.474, 9.012, 10.671], [10.41, 6.859, 5.488], [5.436, 8.465, 12.256], [3.802, 6.824, 6.665], [7.769, 2.328, 10.403], [9.294, 2.764, 6.554], [7.973, 4.834, 9.875], [5.089, 1.95, 6.282], [6.482, 7.841, 11.182], [2.874, 4.081, 9.874], [7.906, 3.385, 9.155], [3.434, 3.536, 12.568], [3.947, 0.714, 8.183], [4.042, 0.045, 13.062], [9.305, 6.053, 7.705], [10.211, 0.769, 10.689], [6.349, 5.993, 7.66], [1.346, 4.906, 11.804], [6.483, 2.437, 11.423], [7.565, 9.588, 9.154], [6.233, 4.165, 5.723], [0.482, 7.391, 12.228], [6.339, 5.727, 6.053], [6.504, 0.295, 8.928], [5.006, 0.71, 9.457], [1.265, 8.712, 11.689], [2.498, 0.951, 6.038], [7.126, 8.416, 8.135], [6.422, 2.822, 6.59], [9.533, 4.225, 5.828], [3.928, 4.304, 16.072], [5.652, 7.243, 9.934], [6.444, 1.452, 12.712], [4.428, 10.06, 10.43], [5.906, 7.376, 8.365], [0.988, 9.354, 16.749], [8.792, 1.612, 20.54], [5.121, 7.382, 16.201], [8.787, 7.07, 24.083], [5.35, 5.398, 19.215], [1.783, 8.324, 22.499], [3.481, 9.638, 20.848], [1.786, 0.349, 22.694], [3.536, 9.736, 22.982], [5.285, 8.324, 22.501], [6.019, 9.043, 16.599], [0.039, 5.92, 24.507], [3.535, 3.113, 24.454], [8.786, 5.597, 22.697], [0.036, 8.36, 24.456], [5.284, 3.073, 22.497], [7.032, 3.112, 24.453], [7.035, 8.362, 24.458], [3.537, 0.673, 24.507], [3.87, 5.873, 11.546], [3.596, 4.308, 20.814], [6.757, 1.606, 20.587], [3.536, 4.485, 22.982], [0.036, 9.734, 22.985], [8.765, 3.147, 19.391], [5.541, 0.262, 15.476], [0.036, 3.111, 24.452], [7.035, 0.672, 24.512], [1.786, 3.074, 22.498], [9.952, 5.341, 18.286], [8.804, 0.435, 18.994], [3.536, 5.922, 24.51], [7.154, 5.485, 18.348], [8.785, 8.324, 22.501], [5.288, 0.348, 22.693], [1.751, 0.171, 20.28], [5.189, 7.24, 19.9], [5.285, 5.599, 22.694], [6.735, 4.586, 20.8], [7.035, 9.735, 22.987], [1.838, 10.276, 18.417], [1.787, 7.069, 24.081], [5.08, 2.592, 20.509], [7.149, 9.462, 20.791], [8.766, 8.906, 19.459], [8.785, 0.348, 22.698], [0.477, 1.763, 20.546], [5.286, 1.82, 24.081], [8.953, 0.868, 15.394], [8.786, 1.82, 24.082], [5.285, 7.07, 24.083], [7.034, 5.923, 24.507], [3.207, 1.756, 20.197], [5.32, 9.116, 20.069], [1.313, 0.662, 15.886], [0.036, 0.672, 24.508], [1.787, 1.821, 24.081], [0.198, 4.608, 20.85], [0.08, 9.597, 20.802], [1.727, 3.354, 20.345], [7.034, 4.485, 22.982], [10.264, 8.443, 18.083], [0.037, 4.485, 22.982], [1.304, 5.658, 16.428], [2.407, 8.127, 16.437], [5.168, 9.953, 18.247], [8.549, 5.148, 19.817], [1.788, 5.599, 22.691], [0.232, 2.026, 15.016], [3.532, 8.363, 24.453], [8.785, 3.074, 22.499], [3.34, 6.284, 16.366], [7.451, 8.534, 17.957], [8.819, 6.799, 16.374], [5.252, 3.33, 18.717], [7.538, 9.033, 15.153], [1.836, 3.144, 14.862], [3.628, 5.852, 18.282], [4.728, 6.116, 13.136], [5.206, 1.023, 13.931], [9.925, 3.376, 16.331], [3.247, 5.731, 14.181], [4.61, 2.49, 14.618], [1.43, 7.028, 19.9], [0.527, 4.392, 17.286], [10.348, 1.886, 13.079], [3.458, 1.792, 17.084], [8.949, 10.159, 13.054], [7.544, 2.213, 17.282], [9.047, 7.04, 20.114], [3.368, 3.846, 14.406], [1.591, 3.461, 18.339]]}, "structure_after_r2SCAN": {"cell_angstrom": [10.5, 10.5, 30.0], "elements": "Si O O O O O O O O O Si Si O Si O O O O O Si O O Si Si Si O O Si O O O O O Si Si Si Si O O O Si O Si O O Si O Si O O O O O O O Si Si O O Si O Si Si O O Si O O O O O Si Hf Hf O Hf Hf O O O Hf O Hf O O O O O O O O O O O Hf Hf O O O O O O O O O O O Hf O O O Hf O Hf Hf O Hf O O Hf O Hf Hf O O Hf O O Hf O O Hf Hf O Hf O O O Hf O Hf O O Hf O Ra O O O O Ge Ge O O O Ra Ge O Ra O Ra O Ge O", "tags": "01001000000011111010000110011010001111010101011010101011001001100001111011121212221222222221112211222112122112121211121212221112211121211112122111111111111111111111", "positions_angstrom": [[1.001, 0.464, 6.486], [0.802, 9.096, 10.125], [0.733, 9.462, 5.859], [10.414, 1.648, 6.144], [2.855, 8.662, 11.835], [9.079, 9.995, 8.823], [3.467, 5.588, 7.698], [7.79, 6.24, 5.498], [2.524, 7.428, 5.873], [0.857, 7.606, 7.811], [3.625, 1.691, 6.95], [9.263, 5.832, 6.08], [10.192, 9.323, 15.055], [4.183, 9.653, 11.925], [9.281, 5.305, 12.126], [6.75, 3.958, 12.011], [7.122, 6.536, 11.92], [1.061, 4.887, 8.047], [1.031, 10.204, 12.477], [0.24, 6.236, 8.441], [2.949, 3.075, 7.436], [9.174, 3.035, 8.177], [0.988, 7.881, 6.208], [7.789, 5.104, 11.5], [2.824, 4.687, 11.304], [4.939, 6.402, 5.55], [7.831, 2.153, 6.12], [10.28, 0.767, 12.211], [10.492, 6.335, 10.004], [4.55, 7.909, 7.63], [5.229, 2.092, 10.387], [6.599, 3.22, 8.177], [0.977, 0.293, 8.092], [2.572, 4.368, 8.31], [8.933, 10.208, 14.536], [0.07, 10.363, 9.384], [0.147, 5.99, 11.572], [7.4, 8.976, 10.684], [10.41, 6.859, 5.488], [5.236, 8.325, 12.197], [3.802, 6.824, 6.665], [7.788, 2.311, 10.378], [9.294, 2.764, 6.554], [7.951, 4.837, 9.895], [5.089, 1.95, 6.282], [6.456, 7.773, 11.174], [2.863, 4.007, 9.843], [7.906, 3.385, 9.155], [3.709, 4.038, 12.434], [3.947, 0.714, 8.183], [4.188, 0.063, 13.189], [9.305, 6.053, 7.705], [10.323, 0.946, 10.557], [6.349, 5.993, 7.66], [1.309, 4.917, 11.785], [6.513, 2.436, 11.404], [7.565, 9.588, 9.154], [6.233, 4.165, 5.723], [0.535, 7.452, 12.208], [6.339, 5.727, 6.053], [6.504, 0.295, 8.928], [5.029, 0.77, 9.43], [1.171, 8.846, 11.681], [2.498, 0.951, 6.038], [7.126, 8.416, 8.135], [6.422, 2.822, 6.59], [9.533, 4.225, 5.828], [4.37, 5.046, 15.223], [5.642, 7.187, 9.926], [6.474, 1.415, 12.639], [4.454, 10.132, 10.448], [5.906, 7.376, 8.365], [1.066, 9.68, 16.617], [8.818, 1.774, 20.37], [5.316, 7.76, 15.917], [8.839, 7.358, 23.897], [5.664, 5.67, 18.976], [1.836, 8.612, 22.313], [3.527, 9.859, 20.649], [1.839, 0.637, 22.508], [3.588, 10.024, 22.797], [5.338, 8.612, 22.315], [6.201, 9.324, 16.57], [0.091, 6.208, 24.321], [3.588, 3.401, 24.268], [8.838, 5.885, 22.511], [0.088, 8.648, 24.27], [5.337, 3.361, 22.312], [7.084, 3.4, 24.267], [7.088, 8.65, 24.272], [3.59, 0.961, 24.321], [3.468, 6.178, 11.028], [3.607, 4.608, 20.629], [6.772, 1.926, 20.297], [3.588, 4.773, 22.796], [0.088, 10.022, 22.799], [8.896, 3.384, 19.296], [5.772, 0.66, 15.586], [0.089, 3.399, 24.266], [7.087, 0.96, 24.326], [1.839, 3.362, 22.312], [10.18, 5.664, 18.118], [8.856, 0.679, 18.779], [3.589, 6.21, 24.324], [7.402, 5.656, 18.063], [8.837, 8.612, 22.315], [5.34, 0.636, 22.507], [1.803, 0.438, 20.143], [5.536, 7.514, 19.655], [5.337, 5.887, 22.508], [6.85, 4.92, 20.564], [7.088, 10.023, 22.801], [1.885, 10.57, 18.263], [1.84, 7.357, 23.895], [5.112, 2.923, 20.326], [7.24, 9.815, 20.625], [8.928, 9.144, 19.28], [8.837, 0.636, 22.512], [0.541, 2.018, 20.383], [5.339, 2.108, 23.895], [9.06, 1.231, 15.12], [8.838, 2.108, 23.896], [5.338, 7.358, 23.897], [7.087, 6.211, 24.321], [3.275, 2.024, 20.012], [5.424, 9.364, 19.998], [1.375, 1.014, 15.761], [0.089, 0.96, 24.322], [1.839, 2.109, 23.895], [0.269, 4.896, 20.651], [0.123, 9.875, 20.591], [1.773, 3.613, 20.183], [7.087, 4.774, 22.796], [10.378, 8.698, 17.882], [0.089, 4.773, 22.796], [1.592, 5.905, 16.209], [2.552, 8.525, 16.261], [5.236, 10.154, 18.152], [8.777, 5.384, 19.668], [1.841, 5.887, 22.505], [0.336, 2.356, 14.88], [3.584, 8.651, 24.267], [8.837, 3.362, 22.313], [3.528, 6.744, 16.165], [7.629, 8.731, 17.76], [8.953, 7.007, 16.149], [5.316, 3.658, 18.507], [7.586, 9.403, 14.903], [1.936, 3.562, 14.585], [3.922, 6.186, 17.983], [3.69, 7.052, 12.538], [5.368, 1.147, 14.006], [10.092, 3.757, 16.128], [2.928, 6.734, 13.929], [4.503, 2.537, 14.43], [1.615, 7.292, 19.818], [0.736, 4.708, 17.126], [10.564, 2.162, 12.877], [3.607, 1.873, 17.145], [9.033, 10.438, 12.844], [7.632, 2.608, 17.202], [9.175, 7.292, 19.952], [3.52, 4.017, 14.227], [1.741, 3.715, 18.145]]}, "run_times": ["melt and quench of 2 cells with the learned potential PET-MAD, 64 runs (164 atoms): 2,034 to 4,594 s each on 4 vCPUs (AMD EPYC, Intel Xeon).", "r²SCAN relaxation, 128 runs (164 atoms): 271 to 3,019 s each on 16 vCPUs (AMD EPYC, Intel Xeon).", "HSE06 single point, 4 runs (164 atoms): 438 to 837 s each on 16 vCPUs (AMD EPYC, Intel Xeon)."]}